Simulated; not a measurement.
{"formula": "Sr3NI3", "space_group": "C2/m", "property": "orbital make-up of the electronic states", "method": {"name": "r²SCAN+rVV10, with Löwdin's projections of the states", "program": "our DFT code", "known_error": "In our tests on 61 crystals, our DFT code and VASP agreed within 0.05 eV on a centre and 1 point on a share nine times in ten, but another choice of orbitals often changes a share by 10 to 60% of itself, and typically moves a centre by 0.1 eV, or by 0.3 for an early metal's d and 0.7 for a metal's p."}, "notes": ["Our DFT code projects the states on free atoms' orbitals, made orthogonal by Löwdin's method, and our own script averages over energy, so counts and shares are approximate.", "A shell's centre is the mean energy of the middle 80% of its filled states, over all its element's atoms, and its marks are the means around their 10% and 90% points. Its count includes its share of the bonds, so a formally empty shell has one too.", "What a shell has below the lowest energy that is counted, as in the 2s bands of N, O and F, is left out, so its count can be short.", "Energies are from the valence-band top, and states are counted down to −12 eV. A shell may have gaps between its marks, so its centre is a mean and needn't be a level. Weight in a distant band can pull a mark far out, and the centre too.", "The shares of the highest filled and the lowest empty state are means over any states that are degenerate with them. Those within 0.3 eV can differ, since a flatter band nearby can outweigh that state.", "The empty d shell of Sr is projected on for the shares, and not for the counts.", "The d shell of Sr is wide enough to take in part of the neighbours' states, so its weight in the filled states can be too high.", "These states are calculated without spin–orbit coupling, which would split I 5p.", "The remaining notes are on the crystal's structure and ground state.", "The gap in r²SCAN+rVV10 is typically 20 to 30% too narrow, by our tests."], "caution": "Some of these results are doubtful; see the notes after them.", "structure": {"cell": {"a": 9.1, "b": 13.734, "c": 8.146, "beta": 103.39}, "sites": [["Sr", "4i", 0.0937, 0, 0.3435], ["Sr", "8j", 0.209, 0.3641, 0.2303], ["N", "4i", 0.1691, 0, 0.6465], ["I", "4g", 0, 0.1753, 0], ["I", "4h", 0, 0.2648, 0.5], ["I", "4i", 0.3801, 0, 0.1547]], "relaxed_in": "r²SCAN+rVV10", "starting_structure": "a calculated one from the Open Quantum Materials Database"}, "values": {"filled_shells": {"N 2p": {"electrons_per_atom": 4.9, "centre_eV": -0.17, "lower_mark_eV": -0.5, "upper_mark_eV": 0.0}, "I 5p": {"electrons_per_atom": 5.7, "centre_eV": -3.18, "lower_mark_eV": -4.1, "upper_mark_eV": -2.3}}, "shares_within_0.3_eV_of_the_valence_band_top_percent": {"N 2p": 68, "Sr 4d": 23, "I 5p": 4, "the rest": 5}, "shares_within_0.3_eV_of_the_conduction_band_bottom_percent": {"Sr 4d": 15, "I 5p": 3, "N 2p": 1, "the rest": 81}, "shares_of_the_highest_filled_state_percent": {"N 2p": 69, "Sr 4d": 22, "I 5p": 5, "the rest": 3}, "shares_of_the_lowest_empty_state_percent": {"Sr 4d": 12, "N 2p": 1, "the rest": 88}}, "ground_state": {"method": "r²SCAN+rVV10", "program": "our DFT code", "energy_above_hull_meV_per_atom": 2, "magnetic_order": "none"}, "notes_on_the_results": {"notes": ["The rest of the states lies in shells that aren't named, such as most elements' outer s, or in no orbital, as between the atoms. At the conduction-band bottom it is so large that the named shells are a poor description. Most metals' empty p shells aren't projected on, so their neighbours' counts and shares take in part of that weight."]}, "run_times": {"this_property": ["Our DFT code, r²SCAN+rVV10 single point with density of states, 2 runs (14 atoms, 4×4×4 k-mesh, 448-point k-mesh for the density of states): 36 to 95 s each on 16 vCPUs.", "Of these, the runs added for the analysis of the shells (methods run: r²SCAN+rVV10) used 25 vCPU-minutes.", "Of these, the runs added for the analysis of the band edges (methods run: r²SCAN+rVV10) used 9.6 vCPU-minutes.", "A calculation may also rest on runs that weren't added for it."]}}